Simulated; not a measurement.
{"formula": "Sc2SiO5", "space_group": "C2/c", "property": "band gap under pressure", "method": {"name": "r²SCAN, from cells of slightly less and more volume with the shape and atoms relaxed, at 0 K", "program": "dft", "known_error": "In our tests of r²SCAN on nine mostly stiff crystals without moments, the gap's dE/d ln V was on average 1.0 eV from the measured one and its dE/dP 7 meV per GPa, though a soft crystal's error per GPa can be many times that."}, "notes": ["The remaining notes are on the crystal's structure and ground state.", "The gap in r²SCAN is typically 20 to 30% too narrow, by our tests."], "structure": {"cell": {"a": 13.664, "b": 6.426, "c": 9.966, "beta": 121.01}, "sites": [["Sc", "8f", 0.0452, 0.2455, 0.4872], ["Sc", "8f", 0.1409, 0.1172, 0.8445], ["Si", "8f", 0.1812, 0.4024, 0.309], ["O", "8f", 0.0137, 0.0956, 0.8927], ["O", "8f", 0.0814, 0.4718, 0.1346], ["O", "8f", 0.1294, 0.2046, 0.3549], ["O", "8f", 0.2021, 0.156, 0.6878], ["O", "8f", 0.2025, 0.4164, 0.934]], "relaxed_in": "r²SCAN", "starting_structure": "a calculated one from the Materials Project"}, "values": {"gap_slope_with_pressure_meV_per_GPa": 16.4, "gap_slope_with_log_volume_eV": -2.07, "least_direct_gap_slope_with_log_volume_eV": -2.25, "hydrostatic_bulk_modulus_GPa": 126}, "ground_state": {"method": "r²SCAN", "program": "dft", "energy_above_hull_meV_per_atom": 15, "band_gap_eV": 5.08, "magnetic_order": "none"}, "notes_on_the_results": {"notes": ["With 2% less and more volume (steps of 0.02 in ln V), and the shape and atoms relaxed, the pressure changes by +2.39 and −2.67 GPa, which is a bulk modulus of 126 GPa. Each 1% of volume changes a by 0.10%, b by 0.28% and c by 0.51%, and the angles too.", "The r²SCAN gap changes by +38 meV when squeezed and by −45 meV when stretched, so dE/d ln V is −2.07 eV and dE/dP is 16.4 meV per GPa.", "The least direct gap changes by +45 meV when squeezed and by −45 meV when stretched, so its dE/d ln V is −2.25 eV and its dE/dP is 17.8 meV per GPa."]}, "run_times": {"this_property": ["r²SCAN relaxation in a fixed cell, 9 runs (32 atoms, 120 k-points): from 21 s (3 steps) to 45 s (6 steps) on 16 vCPUs (AMD EPYC), summing to 5.2 min.", "r²SCAN single point with band energies, 3 runs (32 atoms, 30 k-points): from 14 s to 17 s (both of those: bands at 48 k-points) on 16 vCPUs (AMD EPYC), summing to 45 s.", "Together these used 96 vCPU-minutes."]}}